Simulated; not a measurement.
{"formula": "CaCuSb", "space_group": "P6_3/mmc", "property": "surface energy and work function", "of": {"face": "(0 0 0 1)", "termination": "half a plane of Ca, with CuSb at 2.06 Å beneath it as cut"}, "method": {"name": "r²SCAN on a slab", "program": "dft", "known_error": "In our r²SCAN tests, work functions were 0.2 eV too low on average and up to 0.7 (37 faces of 16 crystals), and five elements' mean surface energies within 21% of measurement; compounds' are untested."}, "notes": ["The surface stress is rough: in our test on one face of a metal, it went from 0.8 to 1.9 N/m with the mesh and the thickness.", "The cut leaves half of one plane on each side, and a face that ends in a whole plane can have very different values.", "The cut breaks 17.6 Ca–Cu (3.29 Å) and 17.6 Ca–Sb (3.29 Å) bonds per nm², for the two new faces together.", "The slab is bare and stoichiometric. A learned potential (PET-OMat) chose its cut and starting positions, from which r²SCAN relaxed it. A reconstruction may have been missed, and no other thickness was tried.", "The values leave out spin–orbit coupling."], "caution": "The crystal's structure or ground state is in some doubt; see the notes after the results.", "values": {"surface_energy_J_per_m2": 0.91, "work_function_eV": 1.39, "tensile_surface_stress_averaged_over_directions_N_per_m": -0.5, "outer_atoms_move_out_from_slab_middle_A": {"Ca": -0.46}}, "structure": {"cell": {"a": 4.432, "c": 8.241}, "sites": [["Ca", "2a", 0, 0, 0], ["Cu", "2c", "1/3", "2/3", 0.25], ["Sb", "2d", "1/3", "2/3", 0.75]], "relaxed_in": "r²SCAN", "starting_structure": "a measured one from the Crystallography Open Database", "slab": {"atoms": 24, "thickness_A": 16.5, "surface_cell": {"a": 4.43, "b": 7.68, "gamma": 90.0}}}, "ground_state": {"method": "r²SCAN", "program": "dft", "energy_above_hull_meV_per_atom": 0, "magnetic_order": "none"}, "notes_on_the_results": {"notes": ["The remaining notes are on the crystal's structure and ground state.", "The ground state's bands, in r²SCAN, touch or overlap only slightly, and that functional can close a real gap.", "Spin–orbit coupling takes the ground state's density of states at the Fermi level from 0.02 to 0.06 per eV per atom."]}, "run_times": {"this_property": ["The learned potential PET-OMat, first guess at the structure, which DFT may not use (6 atoms): 11 s on 4 vCPUs (AMD EPYC).", "The learned potential PET-OMat, screening and relaxations of candidate slabs, 3 runs (at most 112 atoms): from 26 s (1 face) to 4.0 min (13 faces) on 16 vCPUs, summing to 5.0 min.", "r²SCAN relaxation in a fixed cell, 3 runs (cell with vacuum): from 32 s (24 atoms, 45 k-points, 4 steps) to 52 s (30 atoms, 36 k-points, 5 steps) on 16 vCPUs (AMD EPYC), summing to 2.0 min.", "r²SCAN single point, 4 runs: from 30 s (12 atoms, 832 k-points) to 42 s (30 atoms, 65 k-points, cell with vacuum) on 16 vCPUs (AMD EPYC), summing to 2.4 min.", "r²SCAN single point, 2 runs (6 atoms): 45 s (1,547 k-points) and 1.7 min (1,560 k-points) on 4 vCPUs (AMD EPYC).", "r²SCAN single point with band energies (24 atoms, 91 k-points, bands at 26 k-points, cell with vacuum): 55 s on 16 vCPUs (AMD EPYC).", "Together these used 2.9 vCPU-hours.", "These runs were for 3 cuts of its faces together."]}}